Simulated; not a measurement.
{"formula": "V2Ni8B", "space_group": "Immm", "property": "magnetic ground state among collinear orders", "method": {"name": "r²SCAN", "program": "dft", "known_error": "On metals of V to Ni other than oxides and halides in our tests, it told rightly whether a magnet has a net moment or is an antiferromagnet in 82 of 96, made strong magnets' net moments 14% too large on average, and gave moments to 13 of 22 that have no magnetic order. Its competing phases and elements may have used any of our builds. Put on one zero, their energies agreed within 0.13 meV per atom in nine of ten, but about one magnetic run in fifty ended in another state."}, "notes": ["The moments are spins alone, and a site's is that within a sphere whose radius is about 0.4 of its atom's shortest bond.", "A label such as Ni2 counts that element's sites, in the structure's order.", "The polarisation is averaged over about 0.1 eV.", "Moments that are too large can reverse the polarisation's sign, as they do in iron.", "In our tests r²SCAN made most magnetic metals' net moments too large, a few by over half. A weak moment can be several times too large, and even a large one may not be real."], "caution": "Some of these results are doubtful; see the notes after them.", "structure": {"cell": {"a": 4.018, "b": 4.951, "c": 11.624}, "sites": [["V", "4i", 0, 0, 0.1901], ["Ni", "4g", 0, 0.2523, 0], ["Ni", "4j", 0.5, 0, 0.3116], ["Ni", "8l", 0, 0.2553, 0.3746], ["B", "2c", 0.5, 0.5, 0]], "relaxed_in": "r²SCAN", "starting_structure": "a calculated one from the Alexandria database"}, "values": {"magnetic_order": "ferromagnetic", "kind_of_order_is_decided_in_this_method": false, "net_moment_μB_per_formula_unit": 0.36, "magnetisation_T": 0.037, "site_moments_μB": {"V": 0.17, "Ni2": -0.04}, "spin_polarisation_at_fermi_level_percent": 17, "list_of_orders": [{"order": "parallel spins", "energy_meV_per_magnetic_atom": 0}, {"order": "spins opposed in none of the V–V pairs at 3.48 Å and all at 4.42 Å", "energy_meV_per_magnetic_atom": 0.7}, {"order": "spins opposed in all of the V–V pairs at 3.48 Å and none at 4.42 Å", "energy_meV_per_magnetic_atom": 1.6}, {"order": "no moments", "energy_meV_per_magnetic_atom": 2.3}]}, "ground_state": {"method": "r²SCAN", "program": "dft", "energy_above_hull_meV_per_atom": 74}, "notes_on_the_results": {"notes": ["By their coarse meshes of k-points, the list's energies can be several meV off.", "The magnetic order is undecided, since the lowest states are too close to rank with confidence. One of them has opposed spins and no net moment, and the values are for another. DFT often gives a metal weak moments that the real one lacks, so this one's may not be real.", "No state is clearly lower than this one, of those found from 11 collinear starts. The list's distances and energies, per V, are from rougher runs with fewer k-points, on the structure relaxed from parallel spins. With the full k-points, and relaxed only where that promised a gain, the best other state lies 0.5 meV per V higher. One rougher run, whose opposed spins are slight within the atomic spheres, ended 1.6 meV per V above parallel spins, and isn't counted among the other states."]}}